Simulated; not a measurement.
{"material": "amorphous Sb₃₇S₃₅Se₂₈", "family": "infrared chalcogenide glasses", "design": {"base": "Se", "second": "S", "second_percent": 35, "third": "Sb", "third_percent": 37, "fourth": null, "fourth_percent": 0}, "nominal_atomic_percent": {"S": 35.0, "Sb": 37.0, "Se": 28.0}, "method": "A learned potential (a NEP) made 4 melts of about 100 atoms at 1400 K. The DFT code then cooled them on r²SCAN+rVV10's own forces, from 1200 to 300 K at 14 K/ps under 0.3 GPa, at Γ, with large-core PAW datasets, a cutoff of 300 eV, a smearing of 0.15 eV, steps of 7 fs and a loose convergence of the electrons. It then relaxed the atoms and the volume at 0 K, with its usual datasets. The load was chosen to bring six trial glasses near their measured densities when a learned potential cooled them. So fast a quench leaves more disorder than a real glass has, and the composition may really crystallise or unmix. The DFT code calculated the cells in r²SCAN+rVV10 at Γ, without spin. A cell counts as relaxed if no force is over 0.15 eV/Å. A learned potential proposes how the ions follow a strain or a field, and directions in which it slides are pinned. That can leave one cell's modulus a fifth too high. The moduli are Voigt's averages, an upper bound. Neighbours are counted within 0.4 Å of the sum of their covalent radii but not across four-membered rings, and their means are over the atoms. The mean bond length averages each kind of bond's median. The formation energy is from the elements' crystals, in the same build and at the same cutoff but on their own k-meshes, with no correction. The electrons' responses are plain r²SCAN's. ε∞ and the Born charges are by perturbation theory, on a shifted 2×2×2 mesh. The spectrum is the DFT code's, of independent electrons on a 2×2×2 mesh, with the empty bands raised by HSE06's shift. Tauc's line is fitted where α is 100,000 to 400,000 per cm. The index is at 1550 nm, from that spectrum alone. The index leaves out the defects' absorption, below the Tauc gap or under 0.25 eV in r²SCAN. From that cut up to the foot of the range of Tauc's fit, or to 0.2 eV above the cut if that is higher, ε₂ is capped by a curve of Tauc's form, (1 − cut/E)², which is scaled to meet the spectrum there, so that ε₂ falls to zero with no step. That shape is a choice. The index's standard error holds the cut and the cap still. A nearly gapless cell's index can be a fifth from the others'. In plain r²SCAN the mean gap of the cells is 1.45 eV at Γ, but 1.39 eV on the spectrum's mesh, so a gap at Γ can overstate a cell's band gap.", "check_against_measurements": "None of these values has been checked against measurements.", "density_g_per_cm3": {"mean": 4.426, "standard_error": 0.014, "cells": 4}, "youngs_modulus_gpa": null, "refractive_index": {"mean": 2.863, "standard_error": 0.013, "cells": 4}, "static_dielectric_constant": {"mean": 18.9, "standard_error": 0.558, "cells": 4}, "tauc_gap_ev": {"mean": 1.736, "standard_error": 0.03, "cells": 4}, "mean_coordination": {"mean": 2.43, "standard_error": 0.025, "cells": 4}, "mean_bond_length_angstrom": {"mean": 2.532, "standard_error": 0.003, "cells": 4}, "formation_energy_ev_per_atom": {"mean": -0.185, "standard_error": 0.002, "cells": 4}, "reuss_lower_bound_on_youngs_modulus_gpa": null, "neighbours": {"S": {"S": {"number": 0.086, "median_distance_angstrom": 2.063}, "Sb": {"number": 1.836, "median_distance_angstrom": 2.489}, "Se": {"number": 0.1, "median_distance_angstrom": 2.21}}, "Sb": {"S": {"number": 1.736, "median_distance_angstrom": 2.489}, "Se": {"number": 1.331, "median_distance_angstrom": 2.634}}, "Se": {"S": {"number": 0.125, "median_distance_angstrom": 2.21}, "Sb": {"number": 1.759, "median_distance_angstrom": 2.634}, "Se": {"number": 0.196, "median_distance_angstrom": 2.354}}}, "spectrum": {"note": "Near and below the gap it includes the defect states that so fast a quench leaves. There one cell's transition can dominate, and so coarse a mesh can exaggerate it.", "photon_energy_ev": [0.7, 1.2, 1.7, 2.2, 2.7, 3.2, 3.7, 4.2, 4.7], "epsilon_2": [0.0, 0.0, 0.007, 1.837, 6.116, 9.211, 11.259, 11.71, 10.871]}, "each_cells_hse06_gap_between_levels_at_gamma_ev": [1.838, 1.847, 1.821, 1.942], "hse06_shift_of_the_spectrum_ev": 0.446, "each_cells_refractive_index": [2.884, 2.869, 2.874, 2.824], "notes_on_the_results": {"why_null": "Values of youngs_modulus_gpa and reuss_lower_bound_on_youngs_modulus_gpa that aren't known to be sound are left out.", "remarks": ["HSE06's highest filled and lowest empty levels at Γ may be a defect's.", "HSE06's shift is how much further apart it puts the six levels on each side of the gap, on average, than r²SCAN does.", "Tauc's line is fitted to the cells' mean r²SCAN spectrum of independent electrons, raised by HSE06's shift, where α is 100,000 to 400,000 cm⁻¹.", "The cells that have a spectrum have a mean density of 4.426 g/cm³.", "The index depends on the place and the shape of its cut. With a linear ramp from 0.2 eV below the cut to 0.2 eV above it, in place of the cap, it would be 2.862."]}, "run_times": ["melt and quench on a learned NEP in LAMMPS, and an anneal on PET-MAD-S 1.6, of which only 4 hot melts are used here, 6 runs (97 to 103 atoms): 1,024 to 1,798 s each on 4 vCPUs (AMD EPYC).", "r²SCAN+rVV10 dynamics in the DFT code, for one of a quench's four stages, 16 runs (97 to 103 atoms): 230 to 392 s each on one H100.", "r²SCAN+rVV10 relaxation, 4 runs (97 to 103 atoms): 136 to 338 s each on 8 vCPUs (AMD EPYC, Intel Xeon).", "r²SCAN optical spectrum and HSE06 levels in the DFT code, 4 runs (97 to 103 atoms): 105 to 320 s each on 16 vCPUs (AMD EPYC, Intel Xeon).", "r²SCAN+rVV10 elastic constants in the DFT code, with the ions' moves proposed by the learned potential PET-MAD-S 1.6, 4 runs (97 to 103 atoms): 185 to 321 s each on 16 vCPUs (AMD EPYC, Intel Xeon).", "r²SCAN response to a field in the DFT code, 4 runs (97 to 103 atoms): 20 to 23 s each on one H100.", "r²SCAN+rVV10 force constants in the DFT code, along moves proposed by the learned potential PET-MAD-S 1.6, 4 runs (97 to 103 atoms): 155 to 244 s each on 16 vCPUs (AMD EPYC, Intel Xeon)."]}